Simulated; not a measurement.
{"formula": "RbMgPuTe3", "space_group": "P2_1/m", "property": "electric field gradients and quadrupole couplings", "method": {"name": "r²SCAN+rVV10", "program": "dft", "known_error": "In our tests on 74 crystals, none a known magnet or with a U, 83 quadrupole couplings lay typically 10% from the measured ones, but small ones can be far off, and in four salts with nearly degenerate d orbitals Fe's Mössbauer splittings were mostly 1.6 to 3 times too large."}, "notes": ["The gradients are for atoms at rest. Vzz is the tensor's principal value of largest size. A coupling is the size of eQVzz/h, for the isotope's tabulated quadrupole moment Q (Stone, IAEA, INDC(NDS)-0833, 2021). A site's number counts its element's sites in the structure's order.", "Spin–orbit coupling is left out, which can move the gradients at and beside Pu and Te. In our tests it moved some heavy elements' by next to nothing, and Bi's in Bi₂Se₃ by over half.", "The gradients are those of the magnetic state, whose order, uneven filling of the orbitals or slight distortion can give a site a gradient or an asymmetry that the structure's symmetry forbids. Where it makes a site's atoms differ, the largest is given. An NQR line leaves out the hyperfine field of that order, which would split it.", "The remaining notes are on the crystal's structure and ground state.", "A partly filled 5f shell has several states in r²SCAN, and a calculation can end in one that is up to 0.1 eV per atom above the lowest, with another gap and another ranking of the magnetic orders.", "The ground state's band edges weren't searched for again with spin–orbit coupling, so its gap with that may be too wide. The ground state's two gaps alone don't show whether spin–orbit coupling has inverted the bands.", "r²SCAN+rVV10 can choose the wrong magnetic order, or give one to a crystal that really has none."], "caution": "Some of these results are doubtful; see the notes after them.", "structure": {"cell": {"a": 9.673, "b": 4.632, "c": 10.606, "beta": 106.94}, "sites": [["Rb", "2e", 0.2114, 0.25, 0.2415], ["Mg", "2e", 0.0871, 0.25, 0.6088], ["Pu", "2e", 0.6737, 0.25, 0.1371], ["Te", "2e", 0.1063, 0.25, 0.871], ["Te", "2e", 0.5329, 0.25, 0.834], ["Te", "2e", 0.7884, 0.25, 0.4632]], "relaxed_in": "r²SCAN+rVV10", "starting_structure": "a calculated one from the Alexandria database"}, "values": {"sites": {"Rb": {"Vzz_1e21_V_per_m2": 1.23, "asymmetry": 0.63, "isotope": "87Rb", "quadrupole_coupling_size_MHz": 3.98, "highest_NQR_line_MHz": 2.12}, "Mg": {"Vzz_1e21_V_per_m2": -0.64, "asymmetry": 0.86, "Vzz_axis": "towards a neighbouring Te", "isotope": "25Mg", "quadrupole_coupling_size_MHz": 3.06, "highest_NQR_line_MHz": 0.827}, "Pu": {"Vzz_1e21_V_per_m2": null}, "Te1": {"Vzz_1e21_V_per_m2": 11.2, "asymmetry": 0.09}, "Te2": {"Vzz_1e21_V_per_m2": -3.08, "asymmetry": 0.24}, "Te3": {"Vzz_1e21_V_per_m2": -5.72, "asymmetry": 0.33}}}, "ground_state": {"method": "r²SCAN+rVV10", "program": "dft", "energy_above_hull_meV_per_atom": 24, "magnetic_order": "antiferromagnetic", "kind_of_order_is_decided_in_this_method": false}, "notes_on_the_results": {"notes": ["In 10²¹ V/m², Vzz comes out as −10.9 (asymmetry 0.26) at Pu. That isn't given as a value, since the f shell may be partly filled, and this calculation can't be relied on for which of its orbitals are filled.", "Where the asymmetry is near 1, Vzz's sign and axis say little.", "The remaining notes are on the crystal's structure and ground state.", "The ground state's moments on plutonium are the spins alone, without the orbital moments that spin–orbit coupling brings. The real moments on plutonium, and their order, may be quite different, or they may vanish.", "The magnetic order is undecided, since the lowest states are too close to rank with confidence.", "The gap depends on the order: in r²SCAN+rVV10 and on the same k-points, another state, with a net moment of 5.0 μB per formula unit, has a gap that is 0.06 eV narrower.", "In r²SCAN+rVV10, a gap as narrow as this crystal's is often half the real one, or less."]}, "run_times": {"this_property": ["r²SCAN+rVV10 single point with electric field gradients (24 atoms, 40 k-points, spin-polarised): 3.4 min on 16 vCPUs (Intel Xeon)."]}}